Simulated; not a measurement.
{"fragment": "CH3CH2CH2C", "formula": "C4H7", "face": "Ir(100)", "about": "Part of a network of reactions for the thermal atomic layer deposition of Ir on itself. The slab was cut from the crystal at rev-vdW-DF2's lattice (a = 3.859 Å), and is 7.7 Å thick, with its lowest 60% of atoms held. In rev-vdW-DF2 its surface energy is 22% above that of the lowest face that was tried, (111). In rev-vdW-DF2's tests of this slab with Cl, CO and an adatom, a finer k-mesh than the energies' moved an energy of adsorption by up to 0.009 eV (0.5%), a wider cell (where the site was the same) by 0.02 eV (0.9%), and more held layers by 0.06 eV (3.3%), where the percentages are of those energies' mean size. This face is as it was cut. A real clean Ir(100) takes on a denser, nearly hexagonal top layer, which many adsorbates undo, and which wasn't calculated.", "method": "Plane-wave PAW DFT. rev-vdW-DF2 made the structures and vibrations, from starts that learned potentials proposed, and r²SCAN+rVV10, optB88-vdW and RPBE are single points on those structures. optB88-vdW is close kin to rev-vdW-DF2, so their agreement shows little, and RPBE has no dispersion, so it binds large fragments too weakly. A star marks what is adsorbed. Each fragment is alone in its cell on a clean face, where a film that grows is crowded and rough. Energies are electronic, with no zero-point energy unless they say so. The slab is Ir80, with its lowest 48 atoms held, in a cell of 1.19 nm² by 27.5 Å, with a dipole correction. Its k-mesh is 2×2 shifted for structures and 3×3 shifted for energies, which are extrapolated from a Gaussian smearing of 0.2 eV. Each energy had a search for lower electronic states. rev-vdW-DF2's also tested for a magnet, and the other methods have spin only where it found one. Free molecules and solids were relaxed in rev-vdW-DF2 too, in cells and meshes of their own, and each method has one cutoff for them and the slab. Atoms count as bonded within 1.22 times the sum of their covalent radii plus 0.1 Å, and hollows of different stacking aren't told apart. Wavenumbers are with the slab held still, so by the reduced mass the stretch of a bond to one of its atoms is too low, by up to about half where that atom is much the lighter.", "search": "The learned potential PET-MAD relaxed 112 starts, which were made by docking it at random sites. It then tried 64 changes to the lowest. Another learned potential relaxed 144 more starts. DFT relaxed 5 of the proposed structures.", "known_errors": ["Against 9 binding energies of H, O and small molecules on Ru, Rh and Ir, derived from measurements, the mean absolute error was 0.33 eV (29% of the mean size) in rev-vdW-DF2, 0.49 (43%) in r²SCAN+rVV10, 0.33 (29%) in optB88-vdW and 0.29 (25%) in RPBE. In rev-vdW-DF2, all of them were too strong. RPBE's error is mostly that of NH₃ and two alkanes, which it binds too weakly or not at all. In rev-vdW-DF2, 7 differences between them of over 0.2 eV (0.61 on average) were 25% off, and 100% had the right sign. So rev-vdW-DF2 missed our pass mark (0.2 eV and 25%, with differences under 50% off and 85% right in sign). Trends between faces are barely tested. No measured case had a halogen, a precursor or a large ligand, or was on Mo or a compound.", "A random 75 early fragments were searched again, about three times as hard and from another seed. In rev-vdW-DF2 that found a state over 0.1 eV lower (3% of a mean formation energy) in 6 of them, by at most 0.8 eV. The larger ones among them had had about 50 to 65 starts on PET-MAD, where later ones have 112."], "first_starts_that_became_something_else_on_PET-MAD": {"CH3CH2CHC* + H*": 1, "CH3CH2CC* + 2 H*": 1}, "formation_energy_eV": {"reaction": "4 CH4(g) → CH3CH2CH2C* + 4.5 H2(g)", "rev-vdW-DF2": 1.7, "r²SCAN+rVV10": 1.84, "optB88-vdW": 1.76, "RPBE": 3.04, "range": "1.34 eV, 64% of their mean size (0.14 eV without RPBE)", "signs": "agree"}, "in_rev-vdW-DF2": {"bonded": "C to 4 Ir", "bonds_to_the_slab_Å": {"C1–Ir(s)": [2.16, 2.18, 2.18, 2.19]}, "own_bonds_Å": {"C1–C2": 1.52, "C2–C5": 1.54, "C5–C8": 1.52}, "bader_charge_e": -0.31, "bader_charges_e": {"C1": -0.46, "C2": 0.05, "C5": 0.05, "C8": 0.01}, "work_function_eV": {"clean": 5.81, "with_it": 5.27}, "d_band_centre_of_the_bonded_atoms_when_clean_eV": -2.02, "largest_move_of_a_slab_atom_Å": 0.07, "wavenumbers_cm-1": "37 81 116 136 175 244 326 352 364 514 742 818 860 959 1037 1044 1056 1189 1226 1280 1311 1352 1392 1404 1421 1429 2810 2897 2900 2937 2951 2967 3009", "poses_and_their_eV_above_it_on_the_structures_mesh": [["C to 4 Ir", 0.0], ["C to 2 Ir", 0.28], ["C to 2 Ir", 0.3]], "structure_Å": "C1 0.00 0.00 1.11; C2 -0.04 -0.09 2.63; H3 0.89 -0.57 2.99; H4 -0.86 -0.77 2.90; C5 -0.24 1.25 3.36; H6 -0.58 1.03 4.39; H7 -1.06 1.81 2.87; C8 1.02 2.11 3.41; H9 1.38 2.36 2.39; H10 1.84 1.60 3.93; H11 0.83 3.07 3.92; Ir(s) -1.35 -1.35 0.04; Ir(s) -1.35 1.34 0.04; Ir(s) 1.34 -1.35 0.04; Ir(s) 1.33 1.33 0.05"}, "run_times": ["a search for a fragment's poses with the learned potential PET-MAD (91 atoms): 809 s on 16 vCPUs (Intel Xeon).", "relaxations with a learned potential, and not DFT (91 atoms): 8 s on one shared H100.", "rev-vdW-DF2 relaxation of a slab, 6 runs (80 to 91 atoms): 58 to 339 s each on 16 vCPUs (AMD EPYC, Intel Xeon).", "rev-vdW-DF2 single point on a slab, with a search for lower electronic states, 3 runs (80 to 91 atoms): 70 to 914 s each on 16 vCPUs (AMD EPYC, Intel Xeon).", "r²SCAN+rVV10 single point on a slab, with a search for lower electronic states, 2 runs (80 to 91 atoms): 242 to 261 s each on 16 vCPUs (AMD EPYC).", "optB88-vdW single point on a slab, with a search for lower electronic states, 2 runs (80 to 91 atoms): 65 to 118 s each on 16 vCPUs (AMD EPYC, Intel Xeon).", "RPBE single point on a slab, with a search for lower electronic states, 2 runs (80 to 91 atoms): 49 to 50 s each on 16 vCPUs (AMD EPYC).", "rev-vdW-DF2 force constants of an adsorbate by finite differences in the DFT code, 2 runs (91 atoms): 730 to 958 s each on 16 vCPUs (AMD EPYC)."]}